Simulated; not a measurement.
{"formula": "NaBaP3O9", "space_group": "P2_12_12_1", "property": "relaxed structure and ground state", "method": {"name": "BEEF-vdW", "program": "VASP 6.6.1", "in_general": "The crystal is relaxed with density functional theory in VASP, a plane-wave PAW code, using BEEF-vdW, a nonlocal van der Waals functional that was trained on molecules, solids and surfaces, with spin. DFT starts from a learned potential's guess (PET-MAD or PET-OMat) where that lies near the starting structure, and from the starting structure too where the guess goes far. A few collinear magnetic orders are tried wherever a moment survives, and the relaxation keeps the starting symmetry unless such an order lowers it. All this is at 0 K, for perfectly ordered crystals, without zero-point energy, spin–orbit coupling or a Hubbard U. VASP gives the energies, forces and stresses, and our own optimiser moves the atoms and the cell, with the stress corrected for the finite cutoff."}, "structure": {"cell": {"a": 5.861, "b": 11.303, "c": 12.487}, "sites": [["Na", "4a", 0.1042, 0.0235, 0.3645], ["Ba", "4a", 0.0982, 0.3939, 0.4174], ["P", "4a", 0.0895, 0.2977, 0.6865], ["P", "4a", 0.1052, 0.6521, 0.6433], ["P", "4a", 0.1136, 0.9105, 0.6289], ["O", "4a", 0.0063, 0.0633, 0.9275], ["O", "4a", 0.0179, 0.9951, 0.5483], ["O", "4a", 0.0818, 0.1802, 0.7603], ["O", "4a", 0.081, 0.4003, 0.7769], ["O", "4a", 0.1087, 0.7783, 0.5798], ["O", "4a", 0.1192, 0.8026, 0.8842], ["O", "4a", 0.1615, 0.0613, 0.1793], ["O", "4a", 0.1686, 0.3729, 0.1938], ["O", "4a", 0.1857, 0.6959, 0.1298]], "relaxed_in": "BEEF-vdW", "starting_structure": "a measured one from the Crystallography Open Database", "before_relaxation": {"space_group": "P2_12_12_1", "cell": {"a": 5.785, "b": 11.055, "c": 12.278}, "sites": [["Na", "4a", 0.1016, 0.0236, 0.3643], ["Ba", "4a", 0.0985, 0.392, 0.4193], ["P", "4a", 0.0905, 0.2992, 0.6863], ["P", "4a", 0.1043, 0.6526, 0.6424], ["P", "4a", 0.1152, 0.9134, 0.629], ["O", "4a", 0.0069, 0.0623, 0.9303], ["O", "4a", 0.0216, 0.9992, 0.5478], ["O", "4a", 0.0799, 0.1804, 0.7622], ["O", "4a", 0.085, 0.4043, 0.7769], ["O", "4a", 0.1114, 0.7794, 0.5791], ["O", "4a", 0.1168, 0.8027, 0.8846], ["O", "4a", 0.1548, 0.0595, 0.1807], ["O", "4a", 0.1622, 0.3703, 0.1937], ["O", "4a", 0.18, 0.6929, 0.1306]]}}, "values": {"volume_Å3_per_atom": 14.77, "density_g_per_cm3": 3.19, "formation_energy_eV_per_atom": -2.439, "band_gap_eV": 5.47, "least_direct_gap_eV": 5.47, "magnetic_order": "none"}, "measured": ["Measured at an unlisted temperature: a = 5.785 Å, b = 11.055 Å and c = 12.278 Å (Martin and Mitschler, Acta Crystallographica B 28, 2348, 1972; COD 2107409). The relaxed volume is 5.3% larger. In the measured cell, the relaxed fractional coordinates put every atom within 0.05 Å of its measured place."], "notes_on_the_results": {"notes": ["Relaxed NaBaP₃O₉: space group P2_12_12_1, 56 atoms in the primitive cell, 14.77 Å³ per atom, 3.19 g/cm³", "Neighbours: Na has 6 O at 2.37 to 2.61 Å [NaO₆ octahedron, angles 73 to 114°]. Ba has 8 O at 2.71 to 3.11 Å [1 more O at 3.47 Å]. P1, P2 and P3 have 4 O at 1.49 to 1.66 Å. O1, O2, O7 and O8 have 1 P at 1.49 to 1.50 Å, 1 Na at 2.37 to 2.61 Å and 1 Ba at 2.71 to 2.83 Å. O3, O4 and O5 have 2 P at 1.62 to 1.66 Å (125 to 129° apart). O6 and O9 have 1 P at 1.50 to 1.51 Å, 1 Na at 2.56 to 2.59 Å and 2 Ba at 2.80 to 3.11 Å. The shortest Na–Ba distance is 3.99 Å.", "Formation energy: −2.439 eV per atom, from bcc Na (space group Im-3m), bcc Ba (space group Im-3m), black P (space group Cmce; measured enthalpies usually start from red P or else from white P, which lies higher) and O₂ molecules.", "Magnetism: no moments survive from a start with parallel spins.", "Band gap (BEEF-vdW): 5.47 eV, direct, at Γ. The valence bands are as high at the zone-boundary point k = (0.5, 0, 0.5), to within 0.01 eV. Here k is in the reciprocal axes of the conventional cell."]}, "run_times": {"this_calculation": ["The learned potential PET-MAD, first guess at the structure, which DFT may not use (56 atoms): 19 s on 4 vCPUs (AMD EPYC).", "VASP, BEEF-vdW single point, 2 runs (56 atoms): 5.2 min (8 k-points, spin-polarised, light settings) and 6.2 min (45 k-points) on 32 vCPUs (Intel Xeon).", "The learned potential PET-OMat, finite-difference Hessian to precondition DFT's relaxation (56 atoms): 21 s on 4 vCPUs (AMD EPYC).", "VASP, BEEF-vdW relaxation (56 atoms, 8 k-points, 4 steps): 13 min on 32 vCPUs (Intel Xeon).", "VASP, BEEF-vdW single point with band energies (56 atoms, 12 k-points, bands at 77 k-points): 28 min on 32 vCPUs (Intel Xeon).", "Together these used 28 vCPU-hours."]}}